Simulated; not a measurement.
{"fragment": "Al", "formula": "Al", "face": "NiAl(110)", "about": "Part of a network of reactions for the thermal atomic layer deposition of NiAl on itself. The slab was cut from the crystal at rev-vdW-DF2's lattice (a = 2.881 Å), and is 6.2 Å thick, with its lowest 50% of atoms held and Al and Ni outermost. In rev-vdW-DF2 it had the lowest surface energy of 8 endings of 5 low-index faces that aren't polar, each in its smallest cell, at chemical potentials midway between those of the film's equilibria with its two neighbouring solids. In rev-vdW-DF2's tests of this slab with Cl, CO and an adatom, a finer k-mesh than the energies' moved an energy of adsorption by up to 0.02 eV (1.2%), a wider cell (where the site was the same) by 0.01 eV (1.1%), and more held layers by 0.04 eV (2.9%), where the percentages are of those energies' mean size.", "method": "Plane-wave PAW DFT. rev-vdW-DF2 made the structures and vibrations, from starts that learned potentials proposed, and r²SCAN+rVV10, optB88-vdW and RPBE are single points on those structures. optB88-vdW is close kin to rev-vdW-DF2, so their agreement shows little, and RPBE has no dispersion, so it binds large fragments too weakly. A star marks what is adsorbed. Each fragment is alone in its cell on a clean face, where a film that grows is crowded and rough. Energies are electronic, with no zero-point energy unless they say so. The slab is Al32Ni32, with its lowest 32 atoms held, in a cell of 0.94 nm² by 22.5 Å, with a dipole correction. Its k-mesh is 2×2 shifted for structures and 3×3 for energies, which are extrapolated from a Gaussian smearing of 0.2 eV. Each energy had a search for lower electronic states. rev-vdW-DF2's also tested for a magnet, and the other methods have spin only where it found one. Free molecules and solids were relaxed in rev-vdW-DF2 too, in cells and meshes of their own, and each method has one cutoff for them and the slab. Atoms count as bonded within 1.22 times the sum of their covalent radii plus 0.1 Å, and hollows of different stacking aren't told apart. Wavenumbers are with the slab held still, so by the reduced mass the stretch of a bond to one of its atoms is too low, by up to about half where that atom is much the lighter.", "search": "The learned potential PET-MAD relaxed 32 starts, which were made by docking it at random sites. Another learned potential relaxed 48 more starts. DFT relaxed 3 of the proposed structures.", "known_errors": ["Against 9 binding energies of H, O and small molecules on Ru, Rh and Ir, derived from measurements, the mean absolute error was 0.33 eV (29% of the mean size) in rev-vdW-DF2, 0.49 (43%) in r²SCAN+rVV10, 0.33 (29%) in optB88-vdW and 0.29 (25%) in RPBE. In rev-vdW-DF2, all of them were too strong. RPBE's error is mostly that of NH₃ and two alkanes, which it binds too weakly or not at all. In rev-vdW-DF2, 7 differences between them of over 0.2 eV (0.61 on average) were 25% off, and 100% had the right sign. So rev-vdW-DF2 missed our pass mark (0.2 eV and 25%, with differences under 50% off and 85% right in sign). Trends between faces are barely tested. No measured case had a halogen, a precursor or a large ligand, or was on Mo or a compound.", "A random 75 early fragments were searched again, about three times as hard and from another seed. In rev-vdW-DF2 that found a state over 0.1 eV lower (3% of a mean formation energy) in 6 of them, by at most 0.8 eV. The larger ones among them had had about 50 to 65 starts on PET-MAD, where later ones have 112."], "formation_energy_eV": {"reaction": "Al(solid) → Al*", "rev-vdW-DF2": 0.18, "r²SCAN+rVV10": 0.28, "optB88-vdW": 0.12, "RPBE": 0.33, "range": "0.21 eV, 92% of their mean size (0.16 eV without RPBE)", "signs": "agree"}, "in_rev-vdW-DF2": {"bonded": "Al to 2 Al and 2 Ni", "bonds_to_the_slab_Å": {"Al1–Ni(s)": [2.38, 2.38], "Al1–Al(s)": [2.82, 2.82]}, "bader_charge_e": 0.68, "work_function_eV": {"clean": 4.89, "with_it": 4.63}, "d_band_centre_of_the_bonded_atoms_when_clean_eV": -1.53, "largest_move_of_a_slab_atom_Å": 0.1, "wavenumbers_cm-1": "132 146 230", "structure_Å": "Al1 0.00 0.00 1.81; Al(s) 1.73 -1.22 -0.05; Al(s) -1.73 1.22 -0.05; Ni(s) -0.83 -1.18 -0.08; Ni(s) 0.84 1.18 -0.08"}, "run_times": ["a search for a fragment's poses with the learned potential PET-MAD (65 atoms): 40 s on 16 vCPUs (AMD EPYC).", "relaxations with a learned potential, and not DFT (65 atoms): 3 s on one shared H100.", "rev-vdW-DF2 relaxation of a slab, 4 runs (64 to 65 atoms): 23 to 39 s each on 16 vCPUs (AMD EPYC).", "rev-vdW-DF2 single point on a slab, with a search for lower electronic states, 3 runs (64 to 65 atoms): 11 to 219 s each on 16 vCPUs (AMD EPYC, Intel Xeon).", "r²SCAN+rVV10 single point on a slab, with a search for lower electronic states, 2 runs (64 to 65 atoms): 71 to 100 s each on 16 vCPUs (AMD EPYC).", "optB88-vdW single point on a slab, with a search for lower electronic states, 2 runs (64 to 65 atoms): 18 to 23 s each on 16 vCPUs (AMD EPYC).", "RPBE single point on a slab, with a search for lower electronic states, 2 runs (64 to 65 atoms): 16 to 17 s each on 16 vCPUs (AMD EPYC).", "rev-vdW-DF2 force constants of an adsorbate by finite differences in the DFT code (65 atoms): 39 s on 16 vCPUs (AMD EPYC)."]}